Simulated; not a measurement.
{"formula": "GdMnGe2O7", "space_group": "Cmme", "property": "lattice thermal conductivity", "of": {"temperature_K": 600}, "method": {"name": "the phonons' Boltzmann equation with three-phonon, four-phonon and isotope scattering but none by spins, and wave-like tunnelling between branches, on forces from r²SCAN+U", "program": "The DFT code, phono3py 4.13 and FourPhonon 1.3, with our own scripts for the force constants", "known_error": "In our test of r²SCAN near 300 K on 44 crystals that are bonded in three dimensions, it lay typically 13% above single crystals' measured values and 50% above polycrystals', and one in ten was off by a factor of 2. None of those was a metal or a magnet, or held hydrogen."}, "notes": ["The crystal is taken as perfectly ordered, and any mixing of its elements on one kind of site, as in a solid solution, would usually lower the conductivity, and greatly if their masses differ widely.", "The conductivity is a mean over directions, for the perfect lattice as it is at 0 K, whether or not that survives to this temperature.", "The force constants were fitted to the forces in 64 randomly displaced supercells, with Born charges found by perturbation theory with PBEsol+U, on the crystal as relaxed in that, with a U of 3.9 eV on Mn.", "The strongest bonds set the cubic forces' share, which says little of a loosely held atom.", "The carriers' medians are weighted by the heat that each mode carries, and that of the free path needn't be the product of the other two. These medians follow whichever modes still carry the heat, so more scattering can raise them.", "Branches are counted from the lowest at each wavevector.", "The phonons' mesh has 270 wavevectors, and a listed mode's share of the heat is that of all its equivalent wavevectors together. The modes nearest Γ also stand for the longer waves that the mesh misses, so their shares, and those of the lowest frequencies, depend on the mesh.", "Tunnelling between branches is in the conductivity, and is left out of the shares of the heat and of the medians.", "An element's sites are numbered in the order in which the structure lists them.", "The heat capacity and the diffusivity too are the vibrations' alone.", "Wavevectors q are in the reciprocal axes of the conventional cell. After ≡ comes the shortest equivalent one.", "The remaining notes are on the crystal's structure and ground state.", "In our tests on oxides, the gap in r²SCAN with a U missed measured ones by 0.5 eV on average, and was about as often too wide as too narrow.", "r²SCAN+U can choose the wrong magnetic order, or give one to a crystal that really has none."], "caution": "The crystal's structure or ground state is in some doubt; see the notes after the results.", "values": {"conductivity_W_per_m_K": 3.6, "conductivity_by_axis_W_per_m_K": {"a": 3.2, "b": 3.2, "c": 4.2}, "isotopically_pure_conductivity_W_per_m_K": 3.6, "conductivity_in_100_nm_grains_W_per_m_K": 2.8, "conductivity_by_axis_within_one_100_nm_grain_W_per_m_K": {"a": 2.6, "b": 2.5, "c": 3.4}, "frequency_below_which_heat_is_carried_in_100_nm_grains_cm-1": {"50%": 77, "90%": 347}, "percent_of_heat_by_the_lowest_three_branches_in_100_nm_grains": 63, "lattice_thermal_diffusivity_mm2_per_s": 1.1, "isochoric_heat_capacity_MJ_per_m3_K": 3.29, "heat_carriers": {"median_free_path_nm": 20, "median_speed_km_per_s": 2.9, "median_lifetime_ps": 5.8, "percent_of_heat_capacity_that_carries_half_the_heat": 0.66}, "frequency_below_which_heat_is_carried_cm-1": {"50%": 66, "90%": 269}, "percent_of_heat_by_frequency_cm-1": {"0 to 50": 31, "50 to 100": 42, "100 to 150": 9, "150 to 200": 4, "200 to 250": 3, "250 to 300": 2, "300 to 350": 1, "350 to 400": 1, "400 to 450": 2, "over 450": 5}, "percent_of_heat_by_branch": {"1": 25, "2": 26, "3": 20, "4": 3, "5": 1, "6": 2, "7 to 66": 22}, "modes_that_carry_the_most_heat": [{"branch": 1, "at": "q = (1/5, 0, 1/9)", "equivalent_wavevectors": 4, "frequency_cm-1": 35, "speed_km_per_s": 2.9, "lifetime_ps": 36, "percent_of_heat": 4.0}, {"branch": 2, "at": "q = (0, 0, 1/9)", "equivalent_wavevectors": 2, "frequency_cm-1": 31, "speed_km_per_s": 3.9, "lifetime_ps": 33, "percent_of_heat": 3.5}, {"branch": 3, "at": "q = (0, 0, 1/9)", "equivalent_wavevectors": 2, "frequency_cm-1": 50, "speed_km_per_s": 6.2, "lifetime_ps": 13, "percent_of_heat": 3.3}, {"branch": 1, "at": "q = (1/5, 0, 0)", "equivalent_wavevectors": 2, "frequency_cm-1": 28, "speed_km_per_s": 3.2, "lifetime_ps": 41, "percent_of_heat": 3.3}, {"branch": 2, "at": "q = (0, 1/3, 0)", "equivalent_wavevectors": 2, "frequency_cm-1": 32, "speed_km_per_s": 3.9, "lifetime_ps": 28, "percent_of_heat": 3.1}, {"branch": 3, "at": "q = (0, 1/3, 0)", "equivalent_wavevectors": 2, "frequency_cm-1": 53, "speed_km_per_s": 6.0, "lifetime_ps": 11, "percent_of_heat": 3.0}, {"branch": 3, "at": "q = (0, 1/3, 1/9)", "equivalent_wavevectors": 4, "frequency_cm-1": 76, "speed_km_per_s": 6.1, "lifetime_ps": 5.8, "percent_of_heat": 2.7}, {"branch": 1, "at": "q = (0, 1/3, 0)", "equivalent_wavevectors": 2, "frequency_cm-1": 27, "speed_km_per_s": 3.2, "lifetime_ps": 36, "percent_of_heat": 2.6}], "heat_capacity_weighted_anharmonic_linewidth_percent_of_frequency": 3.0, "cubic_forces_at_classical_thermal_displacements_percent_of_harmonic": 19, "four_phonon_percent_of_heat_carrying_phonons_scattering": 11, "tunnelling_percent_of_conductivity": 15}, "structure": {"cell": {"a": 7.867, "b": 13.531, "c": 4.751}, "sites": [["Gd", "4a", 0.25, 0, 0], ["Mn", "4e", 0.25, 0.25, 0], ["Ge", "8m", 0, 0.137, 0.4802], ["O", "4g", 0, 0.25, 0.685], ["O", "8m", 0, 0.0468, 0.7391], ["O", "16o", 0.1726, 0.1459, 0.2421]], "relaxed_in": "r²SCAN+U (U = 1.7 eV on Mn)", "starting_structure": "a calculated one from the Materials Project"}, "ground_state": {"method": "r²SCAN+U", "program": "dft", "energy_above_hull_meV_per_atom": 0, "magnetic_order": "antiferromagnetic", "kind_of_order_is_decided_in_this_method": false}, "notes_on_the_results": {"notes": ["The forces are those of the antiferromagnetic state that was calculated, at 0 K. Its spins or orbitals then have less symmetry than the crystal, so the fit averages the force constants over their domains, and misses the harmonic forces by 0.5%. Heat that the spins carry is left out, and so is their scattering of phonons. That scattering would lower the lattice's part, above all where the spins are disordered. In our test at 300 K, MnF₂, MnO and MnTe, and NiO and Fe₂O₃ with a U, came out at 0.7 to 1.4 times their measured conductivities, but Cr₂O₃ at 3.4 times.", "The conductivity would be 13% higher without four-phonon scattering, and unchanged in the relaxation-time approximation.", "Our own correction for the longest sound waves, which phono3py's mesh samples poorly, gives 14% of the conductivity.", "The grains' walls are taken to scatter every phonon. The conductivity in grains includes 0.53 W/(m K) of tunnelling, which was calculated again with the walls' scattering added to the modes' widths. The values by axis within one grain include tunnelling.", "Tunnelling isn't calculated again for the mean values without four-phonon scattering and with one isotope of each element, but is held at 0.53 W/(m K).", "By the fitted force constants, the lowest optical mode at Γ is 90 cm⁻¹, with 74% of its kinetic energy on Mn and 16% on O (14% on O3); and the lowest mode of the waves that double the cell, at q = (1, 0, 1/2) ≡ (0, 1, 1/2), is 65 cm⁻¹, with 55% of its kinetic energy on Ge, 32% on Gd and 13% on O. A mode can be low because its atoms are heavy, so these shares needn't show which atom is held most loosely.", "A separate calculation of its harmonic spectrum, by frozen waves, found no imaginary mode at its own wavevectors.", "The remaining notes are on the crystal's structure and ground state.", "The magnetic order is undecided, since the lowest states are too close to rank with confidence."]}, "run_times": {"this_property": ["Drawing of randomly displaced supercells: 2 s on 4 vCPUs (Intel Xeon).", "r²SCAN+U single point, 68 runs (spin-polarised): from 12 s (88 atoms, 2 k-points) to 89 s (110 atoms, 9 k-points) on 16 vCPUs (AMD EPYC), summing to 37 min.", "PBEsol+U single point, 4 runs (22 atoms, spin-polarised): from 16 s (24 k-points, light settings) to 34 s (45 k-points) on 4 vCPUs (AMD EPYC), summing to 95 s.", "PBEsol+U single point (22 atoms, 150 k-points, spin-polarised): 26 s on 16 vCPUs (AMD EPYC).", "PBEsol+U search for the lowest filling of the orbitals, 2 runs (22 atoms, 12 k-points, spin-polarised, light settings): 17 to 18 s each on 4 vCPUs (AMD EPYC).", "PBEsol+U relaxation (22 atoms, 45 k-points, spin-polarised, 6 steps): 21 s on 16 vCPUs (AMD EPYC).", "PBEsol+U single point with band energies, 3 runs (22 atoms, 150 k-points, spin-polarised): from 32 s (bands at 20 k-points) to 45 s (bands at 94 k-points) on 16 vCPUs (AMD EPYC), summing to 1.9 min.", "PBEsol+U DFPT permittivity and Born charges with their ground state (22 atoms, 60 k-points, further k-points of its own for the field's response, spin-polarised): 98 s on 16 vCPUs (AMD EPYC).", "phono3py and FourPhonon, phonon Boltzmann transport with three-phonon scattering and randomly sampled four-phonon processes, after a fit of force constants to given forces (22 atoms, 270 three-phonon q-points): 3.4 min on 16 vCPUs (Intel Xeon).", "Together these used 12 vCPU-hours."]}}